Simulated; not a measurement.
{"formula": "AgCdAlTe3", "space_group": "Cm", "property": "phonon spectrum", "method": {"name": "harmonic phonons by finite displacements in r²SCAN+rVV10", "program": "The DFT code for the forces and phonopy 4.13 for the dynamical matrices, with our own scripts for the force constants, their interpolation and the sums", "known_error": "In our tests of r²SCAN on insulators without moments, the highest optical frequency at Γ, without any longitudinal shift, was typically 1.3% from the measured one (91 crystals) and the entropy at 298 K 1.2% (62), with nine in ten within about 6 and 4%, but one soft polar mode was 30% too low. Those tests had phonopy's usual interpolation, and not this one, which hasn't been tested against measurement. It's least sure for the softest sound waves, which it can make too stiff or too soft, and so for the displacements, above all in layers, chains or molecules."}, "notes": ["The force constants are from frozen waves at 14 distinct wavevectors, on a superlattice that is at least 12 Å across.", "The LO–TO splitting is from Born charges and ε∞ found by perturbation theory with r²SCAN.", "The optical frequencies at Γ are without the shift of the longitudinal modes.", "The sums over the modes are given whether or not the crystal survives to each temperature, and leave out anharmonicity and thermal expansion.", "An instability between the calculated wavevectors could be missed, as could a weak one to a uniform strain.", "The Debye temperature is that of a Debye spectrum with the same mean frequency, and can lie far from the usual one, which rests on the sound waves.", "Wavevectors q are in the reciprocal axes of the conventional cell.", "The values leave out spin–orbit coupling.", "The remaining notes are on the crystal's structure and ground state.", "r²SCAN+rVV10 puts Cu's and Ag's filled d levels too high, so such a compound's gap is typically 0.6 to 1.1 eV too narrow, and can close."], "values": {"has_imaginary_modes": false, "highest_frequency_cm-1": 346, "optical_frequencies_at_gamma_cm-1": [27, 52, 53, 61, 106, 116, 122, 138, 141, 146, 147, 157, 242, 309, 332], "highest_longitudinal_frequency_at_gamma_cm-1": 346, "frequencies_at_zone_boundary_cm-1": {"q = (1, 0, 0)": [20, 28, 32, 42, 47, 49, 75, 83, 122, 126, 137, 138, 147, 147, 161, 242, 318, 346], "q = (0, 0, 1/2)": [23, 29, 30, 40, 44, 51, 84, 90, 112, 130, 134, 138, 146, 153, 158, 242, 322, 341], "q = (1, 0, 1/2)": [24, 28, 29, 40, 45, 51, 81, 93, 110, 130, 138, 138, 146, 149, 161, 242, 319, 345], "q = (1/2, 1/2, 1/2)": [26, 29, 39, 48, 61, 62, 106, 110, 121, 126, 136, 144, 150, 152, 161, 272, 284, 333], "q = (1/2, 1/2, 0)": [28, 31, 39, 51, 53, 67, 103, 106, 122, 129, 137, 144, 149, 152, 161, 276, 278, 337]}, "dispersion_cm-1": {"(ζ, 0, 0)": {"ζ = 0": [0, 0, 0, 27, 52, 53, 61, 108, 116, 123, 138, 141, 146, 150, 160, 242, 311, 345], "ζ = 1/4*": [8, 12, 22, 27, 51, 53, 60, 106, 118, 123, 138, 140, 146, 149, 160, 242, 312, 345], "ζ = 1/2": [14, 23, 27, 41, 47, 51, 59, 100, 120, 124, 138, 140, 146, 149, 160, 242, 314, 346], "ζ = 3/4*": [18, 27, 30, 42, 49, 50, 65, 92, 121, 125, 137, 139, 147, 148, 161, 242, 317, 346], "ζ = 1": [20, 28, 32, 42, 47, 49, 75, 83, 122, 126, 137, 138, 147, 147, 161, 242, 318, 346]}, "(0, ζ, 0)": {"ζ = 0": [0, 0, 0, 27, 52, 54, 61, 106, 116, 122, 140, 141, 147, 151, 157, 266, 309, 332], "ζ = 1/4*": [22, 32, 35, 48, 54, 57, 80, 113, 118, 121, 135, 143, 148, 154, 158, 271, 291, 331], "ζ = 1/2": [30, 30, 37, 50, 52, 67, 102, 113, 117, 129, 137, 146, 148, 152, 161, 275, 280, 337], "ζ = 3/4*": [29, 30, 37, 43, 50, 67, 93, 97, 117, 127, 135, 142, 146, 155, 158, 262, 296, 341], "ζ = 1": [20, 28, 32, 42, 47, 49, 75, 83, 122, 126, 137, 138, 147, 147, 161, 242, 318, 346]}, "(0, 0, ζ)": {"ζ = 0": [0, 0, 0, 27, 52, 53, 61, 107, 118, 124, 138, 141, 146, 149, 160, 242, 312, 341], "ζ = 1/8*": [11, 13, 24, 27, 51, 53, 59, 107, 116, 123, 138, 141, 146, 150, 160, 242, 313, 341], "ζ = 1/4*": [20, 24, 27, 44, 48, 52, 56, 109, 110, 124, 138, 141, 146, 151, 159, 242, 317, 341], "ζ = 3/8*": [23, 28, 31, 40, 47, 51, 70, 100, 111, 127, 138, 138, 146, 152, 158, 242, 320, 341], "ζ = 1/2": [23, 29, 30, 40, 44, 51, 84, 90, 112, 130, 134, 138, 146, 153, 158, 242, 322, 341]}}, "density_of_states": {"bin_width_cm-1": 20, "percent_of_modes": [1, 17, 12, 5, 3, 11, 13, 19, 2, 0, 0, 0, 3, 3, 3, 2, 4, 1]}, "mean_frequency_cm-1": 129, "mean_frequency_by_element_cm-1": {"Ag": 80, "Cd": 95, "Al": 272, "Te": 108}, "debye_temperature_of_the_mean_frequency_K": 247, "widest_gap_cm-1": 78, "branch_groups": [{"branches": 15, "range_cm-1": [0, 164], "kinetic_energy_percent": {"Te": 58, "Ag": 20, "Cd": 20}}, {"branches": 2, "range_cm-1": [242, 322], "kinetic_energy_percent": {"Al": 88, "Te": 12}}, {"branches": 1, "range_cm-1": [330, 346], "kinetic_energy_percent": {"Al": 88, "Te": 11}}], "zero_point_energy_meV_per_atom": 23.9, "vibrational_free_energy_meV_per_atom": {"50 K": 22, "100 K": 14, "200 K": -15, "298 K": -55, "600 K": -222, "1000 K": -502}, "vibrational_entropy_J_per_K_mol_atoms": {"50 K": 9.5, "100 K": 20.1, "200 K": 34.5, "298 K": 43.8, "600 K": 60.9, "1000 K": 73.5}, "isochoric_heat_capacity_J_per_K_mol_atoms": {"50 K": 11.9, "100 K": 18.5, "200 K": 22.7, "298 K": 23.8, "600 K": 24.7, "1000 K": 24.8}, "isochoric_specific_heat_at_298_K_J_per_g_K": 0.227, "mean_on_site_force_constant_N_per_m": {"Ag": 54, "Cd": 79, "Al": 128, "Te": 115}, "rms_displacement_along_one_axis_at_298_K_Å": {"Ag": 0.18, "Cd": 0.155, "Al": 0.124, "Te": 0.131}, "rms_displacement_along_one_axis_at_0_K_Å": {"Ag": 0.054, "Cd": 0.049, "Al": 0.056, "Te": 0.043}, "rms_displacement_by_axis_at_298_K_Å": {"Ag": {"a": 0.177, "b": 0.185, "c": 0.176}, "Cd": {"a": 0.155, "b": 0.157, "c": 0.152}, "Al": {"a": 0.123, "b": 0.124, "c": 0.123}, "Te": {"a": 0.129, "b": 0.136, "c": 0.127}}}, "structure": {"cell": {"a": 14.828, "b": 4.427, "c": 6.434, "beta": 115.74}, "sites": [["Ag", "2a", 0, 0, 0], ["Cd", "2a", 0.3283, 0, 0.3257], ["Al", "2a", 0.6595, 0, 0.6421], ["Te", "2a", 0.1602, 0, 0.8833], ["Te", "2a", 0.5014, 0, 0.2558], ["Te", "2a", 0.8242, 0, 0.5899]], "relaxed_in": "r²SCAN+rVV10", "starting_structure": "a calculated one, made by putting other elements into a structure from the Materials Project or the Crystallography Open Database and relaxing it with the learned potential PET-OMat"}, "ground_state": {"method": "r²SCAN+rVV10", "program": "dft", "energy_above_hull_meV_per_atom": 20, "magnetic_order": "none"}, "notes_on_the_results": {"notes": ["For the interpolation, each force constant, apart from the dipoles' part, which is summed by Ewald's method, is shared among its pair's periodic images, with weights that fall as the seventh power of their distance, and the shares are then adjusted to meet Born and Huang's conditions of rotational invariance and zero stress. That leaves the modes at the superlattice's own wavevectors as they were calculated.", "The zone's boundary is listed only where a wave doubles the cell. The softest mode there has 50% of its kinetic energy on Te, 34% on Ag and 15% on Cd, and moves the atoms mostly along b. Ag moves furthest.", "The dispersion's lines are in the reciprocal axes of the conventional cell, and run from Γ up to the wave that doubles the primitive cell. A point with * is interpolated, which is least sure for the lowest branches, and can make a real mode imaginary, or an imaginary one real. At ζ = 0 the longitudinal modes have their shift for that direction."]}, "run_times": {"this_property": ["r²SCAN+rVV10 single point, 79 runs: from 13 s (6 atoms, 384 k-points) to 60 s (12 atoms, 192 k-points) on 16 vCPUs (AMD EPYC), summing to 42 min.", "r²SCAN+rVV10 single point, 132 runs: from 26 s (12 atoms, 192 k-points) to 2.6 min (24 atoms, 96 k-points) on 16 vCPUs, summing to 2.5 h.", "r²SCAN DFPT permittivity and Born charges with their ground state (6 atoms, 135 k-points, further k-points of its own for the field's response): 39 s on 16 vCPUs (AMD EPYC).", "phonopy, phonon spectrum and thermal properties from given force constants (6 atoms): 2 s on 4 vCPUs (AMD EPYC).", "phonopy, phonon spectrum and thermal properties from given force constants (6 atoms): 9 s on 1 vCPU (Intel Xeon).", "phonopy, phonon density of states from given force constants (6 atoms): 4 s on 1 vCPU (Intel Xeon).", "phonopy, phonon dispersion from given force constants (6 atoms): 1 s on 1 vCPU (Intel Xeon).", "Together these used 51 vCPU-hours."]}}